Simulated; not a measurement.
{"material": "monolayer HfSe₂ on TiSe₂", "family": "contacts to monolayer semiconductors", "design": {"channel": "HfSe2", "contact": "TiSe2", "face": null}, "system": "monolayer HfSe₂ on TiSe₂", "channel": "HfSe₂", "contact": "TiSe₂", "contact_structure": "1T", "contact_face": "(0001)", "method": "One unstrained sheet on a slab of the contact, relaxed in r²SCAN+rVV10 by our DFT code, with 0.1 eV of Gaussian smearing, from a structure that the learned potential PET-MAD had chosen and relaxed. The free sheet's HSE06 band edges, with spin–orbit shifts from r²SCAN in VASP, are placed by the electrostatic potential at the sheet's innermost atoms. The values are the cells' weighted mean.", "check_against_measurements": {"summary": "Against published spectra of 18 monolayers on clean conductors (such as those of Bruix et al.), hole barriers were 0.20 eV off (root mean square, and 0.64 at worst), and the change from one channel to another 0.13 eV off, while three monolayer transistors' electron barriers (Xing et al. and Liu et al.) were 0.16 to 0.63 eV under the calculated ones. The change from one contact to another is much less sure: in those spectra it was 0.23 eV off, no better than predicting no change (0.20), and in devices, mostly of thicker flakes that were calculated as one sheet, it was 0.34 eV off against 0.42, a gain that rests on one laboratory's series, with only 5 of 14 large calculated changes measured at half their size or more. One more measured contact gave no result, as its relaxation didn't settle. A later comparison, with one spectrum each of MoSSe, WSSe, PtTe₂, phosphorene, arsenene and PbI₂ (such as that of Sakano et al.), was worse: their hole barriers were 0.38 eV off (0.73 for phosphorene), and a change of channel 0.41 eV, against 0.73 for predicting none. Beyond those, only the dichalcogenides of Mo and W, PtSe₂, InSe and GaSe were compared. The other properties, the metallic compounds and most of the other contacts weren't.", "properties": {"electron barrier": {"bar": "missed, with an error of 0.23 eV in a change of contact in spectra, against 0.20 for predicting no change, though it met the bar in devices and, over all the spectra, for a change of channel", "least_change_taken_as_resolved": "0.45 eV"}, "hole barrier": {"bar": "missed, with an error of 0.23 eV in a change of contact in spectra, against 0.20 for predicting no change, though it met the bar in devices and, over all the spectra, for a change of channel", "least_change_taken_as_resolved": "0.45 eV"}}, "failed": {"a barrier's change between two contacts, against spectra": "an error in a change of 0.23 eV, against a bar of 0.40 and 0.20 for predicting no change, though it beat that against devices"}}, "limits": "This is an ideal, clean and static contact to an undoped sheet, unlike a metal that is evaporated straight onto one. The free sheet's edges are moved rigidly, which leaves out the contact's screening of the gap and the mixing of their states. Barriers read from transistors can be far lower. Only pure Fe, Co and Ni have spin, and no charge density wave is looked for, though a contact's free top layer can relax into one. The sheet can shift one thin slab's work function by up to about 0.3 eV.", "definitions": "The electron barrier is the sheet's conduction edge less the Fermi level, and the hole barrier the Fermi level less its valence edge. The spacing is between the two facing planes of atoms. The work of separation parts the two without letting either relax.", "free_sheet": {"structure": "1T", "lattice_A": [3.754, 3.754], "ionisation_energy_eV": 5.908, "electron_affinity_eV": 4.772}, "values": {"electron_barrier_eV": 0.671, "hole_barrier_eV": 0.465, "work_function_of_slab_underside_eV": 5.512, "vacuum_level_change_on_adding_sheet_eV": -0.067, "rigid_work_of_separation_J_per_m2": 0.25, "spacing_between_outer_planes_A": 3.399}, "cells": [{"contact_thickness": "2 layers", "contact_strains": [0.0177, 0.0177], "area_A2": 146.49, "weight": 0.613, "values": {"electron_barrier_eV": 0.723, "hole_barrier_eV": 0.413, "work_function_of_slab_underside_eV": 5.571, "vacuum_level_change_on_adding_sheet_eV": -0.072, "rigid_work_of_separation_J_per_m2": 0.246, "spacing_between_outer_planes_A": 3.398}, "largest_force_eV_per_A": 0.017, "structure_from_learned_potential": {"cell_A": [[-0.0, 13.006, 0.0], [-11.263, -6.503, 0.0], [0.0, 0.0, 29.601]], "symbols": ["Hf", "Se", "Se", "Hf", "Se", "Se", "Hf", "Se", "Se", "Hf", "Se", "Se", "Hf", "Se", "Se", "Hf", "Se", "Se", "Hf", "Se", "Se", "Hf", "Se", "Se", "Hf", "Se", "Se", "Hf", "Se", "Se", "Hf", "Se", "Se", "Hf", "Se", "Se", "Se", "Se", "Se", "Se", "Se", "Se", "Se", "Se", "Se", "Se", "Se", "Se", "Se", "Ti", "Ti", "Ti", "Ti", "Ti", "Ti", "Ti", "Ti", "Ti", "Ti", "Ti", "Ti", "Ti", "Se", "Se", "Se", "Se", "Se", "Se", "Se", "Se", "Se", "Se", "Se", "Se", "Se", "Se", "Se", "Se", "Se", "Se", "Se", "Se", "Se", "Se", "Se", "Se", "Se", "Se", "Ti", "Ti", "Ti", "Ti", "Ti", "Ti", "Ti", "Ti", "Ti", "Ti", "Ti", "Ti", "Ti", "Se", "Se", "Se", "Se", "Se", "Se", "Se", "Se", "Se", "Se", "Se", "Se", "Se"], "positions_A": [[-11.365, 5.074, 21.026], [-11.36, 7.241, 22.582], [-9.48, 6.161, 19.474], [-7.609, 5.077, 21.032], [-7.598, 7.243, 22.589], [-5.727, 6.153, 19.472], [-9.473, 8.323, 21.038], [-9.473, 10.488, 22.6], [-7.595, 9.416, 19.488], [-11.36, 11.565, 21.058], [-11.368, 13.746, 22.601], [-9.483, 12.662, 19.518], [-5.722, 8.319, 21.032], [-5.715, 10.49, 22.589], [-3.85, 9.403, 19.473], [-7.595, 11.578, 21.049], [-7.599, 13.752, 22.596], [-5.727, 12.667, 19.477], [-9.491, 14.833, 21.056], [-9.487, 17.012, 22.591], [-7.62, 15.915, 19.487], [-1.981, 8.315, 21.038], [-1.974, 10.497, 22.58], [-0.103, 9.398, 19.488], [-3.849, 11.575, 21.027], [-3.852, 13.744, 22.579], [-1.972, 12.658, 19.461], [-5.733, 14.831, 21.031], [-5.734, 16.997, 22.588], [-3.85, 15.909, 19.472], [-1.973, 14.819, 21.03], [-1.983, 16.984, 22.593], [-0.084, 15.91, 19.49], [-3.857, 18.067, 21.034], [-3.854, 20.241, 22.589], [-1.97, 19.147, 19.496], [-0.006, 0.021, 16.09], [-0.879, 3.533, 16.061], [-3.473, 1.018, 16.093], [-6.079, -1.494, 16.07], [-8.683, -3.986, 16.065], [-1.73, 7.034, 16.056], [-4.333, 4.529, 16.079], [-6.932, 2.007, 16.066], [-9.539, -0.482, 16.035], [-2.6, 10.527, 16.092], [-5.208, 8.025, 16.082], [-7.799, 5.515, 16.082], [-10.388, 3.015, 16.06], [-1.456, 1.495, 14.587], [-2.325, 5.011, 14.567], [-4.907, 2.495, 14.585], [-7.507, -0.014, 14.56], [-10.124, -2.512, 14.557], [-3.19, 8.509, 14.582], [-5.784, 5.998, 14.582], [-8.366, 3.494, 14.571], [-10.978, 1.004, 14.55], [-4.05, -1.011, 14.591], [-6.658, -3.518, 14.575], [-9.254, 6.987, 14.583], [-0.582, 11.002, 14.585], [-2.028, -0.484, 13.087], [-2.896, 3.015, 13.079], [-5.479, 0.515, 13.078], [-8.088, -1.994, 13.065], [-10.699, -4.498, 13.075], [-3.765, 6.529, 13.075], [-6.35, 4.02, 13.077], [-8.947, 1.522, 13.062], [-0.3, 5.519, 13.06], [-4.625, 10.024, 13.08], [-7.228, 7.513, 13.077], [-9.824, 5.02, 13.078], [-1.166, 9.035, 13.073], [0.0, 0.0, 10.0], [-0.866, 3.502, 10.0], [-3.466, 1.0, 10.0], [-6.065, -1.501, 10.0], [-8.664, -4.002, 10.0], [-1.733, 7.003, 10.0], [-4.332, 4.502, 10.0], [-6.931, 2.001, 10.0], [-9.531, -0.5, 10.0], [-2.599, 10.505, 10.0], [-5.198, 8.004, 10.0], [-7.798, 5.502, 10.0], [-10.397, 3.001, 10.0], [-1.444, 1.501, 8.498], [-2.31, 5.002, 8.498], [-4.91, 2.501, 8.498], [-7.509, 0.0, 8.498], [-10.108, -2.501, 8.498], [-3.177, 8.504, 8.498], [-5.776, 6.003, 8.498], [-8.375, 3.502, 8.498], [-10.975, 1.0, 8.498], [-4.043, -1.0, 8.498], [-6.642, -3.502, 8.498], [-9.242, 7.003, 8.498], [-0.578, 11.005, 8.498], [-2.022, -0.5, 7.0], [-2.888, 3.001, 7.0], [-5.487, 0.5, 7.0], [-8.086, -2.001, 7.0], [-10.686, -4.502, 7.0], [-3.754, 6.503, 7.0], [-6.354, 4.002, 7.0], [-8.953, 1.501, 7.0], [-0.289, 5.502, 7.0], [-4.621, 10.004, 7.0], [-7.22, 7.503, 7.0], [-9.819, 5.002, 7.0], [-1.155, 9.004, 7.0]]}, "structure_after_dft": {"cell_A": [[-0.0, 13.006, 0.0], [-11.263, -6.503, 0.0], [0.0, 0.0, 29.601]], "symbols": ["Hf", "Se", "Se", "Hf", "Se", "Se", "Hf", "Se", "Se", "Hf", "Se", "Se", "Hf", "Se", "Se", "Hf", "Se", "Se", "Hf", "Se", "Se", "Hf", "Se", "Se", "Hf", "Se", "Se", "Hf", "Se", "Se", "Hf", "Se", "Se", "Hf", "Se", "Se", "Se", "Se", "Se", "Se", "Se", "Se", "Se", "Se", "Se", "Se", "Se", "Se", "Se", "Ti", "Ti", "Ti", "Ti", "Ti", "Ti", "Ti", "Ti", "Ti", "Ti", "Ti", "Ti", "Ti", "Se", "Se", "Se", "Se", "Se", "Se", "Se", "Se", "Se", "Se", "Se", "Se", "Se", "Se", "Se", "Se", "Se", "Se", "Se", "Se", "Se", "Se", "Se", "Se", "Se", "Se", "Ti", "Ti", "Ti", "Ti", "Ti", "Ti", "Ti", "Ti", "Ti", "Ti", "Ti", "Ti", "Ti", "Se", "Se", "Se", "Se", "Se", "Se", "Se", "Se", "Se", "Se", "Se", "Se", "Se"], "positions_A": [[-11.359, 5.072, 21.001], [-11.361, 7.234, 22.566], [-9.476, 6.159, 19.451], [-7.602, 5.074, 21.017], [-7.599, 7.239, 22.577], [-5.725, 6.155, 19.455], [-9.477, 8.321, 21.02], [-9.473, 10.484, 22.589], [-7.596, 9.417, 19.466], [-11.356, 11.574, 21.041], [-11.364, 13.746, 22.592], [-9.481, 12.663, 19.49], [-5.725, 8.325, 21.015], [-5.712, 10.495, 22.573], [-3.849, 9.401, 19.449], [-7.599, 11.578, 21.033], [-7.593, 13.75, 22.586], [-5.732, 12.67, 19.456], [-9.48, 14.83, 21.038], [-9.486, 17.005, 22.578], [-7.614, 15.915, 19.467], [-1.975, 8.324, 21.022], [-1.976, 10.5, 22.566], [-0.1, 9.397, 19.466], [-3.848, 11.578, 20.994], [-3.841, 13.741, 22.562], [-1.969, 12.658, 19.433], [-5.722, 14.832, 21.014], [-5.724, 16.995, 22.576], [-3.848, 15.913, 19.448], [-1.968, 14.825, 20.999], [-1.975, 16.98, 22.578], [-0.079, 15.914, 19.465], [-3.848, 18.078, 21.018], [-3.852, 20.245, 22.578], [-1.965, 19.151, 19.474], [-0.002, 0.013, 16.083], [-0.876, 3.527, 16.053], [-3.473, 1.009, 16.089], [-6.079, -1.504, 16.062], [-8.683, -3.991, 16.053], [-1.724, 7.025, 16.044], [-4.333, 4.519, 16.07], [-6.931, 1.994, 16.054], [-9.536, -0.495, 16.021], [-2.593, 10.513, 16.083], [-5.204, 8.015, 16.071], [-7.797, 5.506, 16.07], [-10.382, 3.004, 16.049], [-1.456, 1.507, 14.585], [-2.324, 5.013, 14.556], [-4.914, 2.508, 14.576], [-7.512, 0.006, 14.546], [-10.122, -2.494, 14.541], [-3.187, 8.514, 14.569], [-5.786, 6.012, 14.57], [-8.376, 3.512, 14.557], [-10.981, 1.014, 14.537], [-4.049, -0.996, 14.589], [-6.654, -3.498, 14.562], [-9.252, 7.01, 14.57], [-0.584, 11.015, 14.58], [-2.027, -0.491, 13.087], [-2.894, 3.004, 13.077], [-5.475, 0.503, 13.074], [-8.086, -2.004, 13.055], [-10.7, -4.508, 13.07], [-3.763, 6.519, 13.07], [-6.347, 4.01, 13.073], [-8.946, 1.512, 13.052], [-0.301, 5.511, 13.05], [-4.621, 10.016, 13.078], [-7.226, 7.505, 13.073], [-9.823, 5.012, 13.074], [-1.162, 9.028, 13.066], [0.0, 0.0, 10.022], [-0.866, 3.502, 10.022], [-3.466, 1.0, 10.022], [-6.065, -1.501, 10.022], [-8.664, -4.002, 10.022], [-1.733, 7.003, 10.022], [-4.332, 4.502, 10.022], [-6.931, 2.001, 10.022], [-9.531, -0.5, 10.022], [-2.599, 10.505, 10.022], [-5.198, 8.004, 10.022], [-7.798, 5.502, 10.022], [-10.397, 3.001, 10.022], [-1.444, 1.501, 8.529], [-2.31, 5.002, 8.529], [-4.91, 2.501, 8.529], [-7.509, 0.0, 8.529], [-10.108, -2.501, 8.529], [-3.177, 8.504, 8.529], [-5.776, 6.003, 8.529], [-8.375, 3.502, 8.529], [-10.975, 1.0, 8.529], [-4.043, -1.0, 8.529], [-6.642, -3.502, 8.529], [-9.242, 7.003, 8.529], [-0.578, 11.005, 8.529], [-2.022, -0.5, 7.029], [-2.888, 3.001, 7.029], [-5.487, 0.5, 7.029], [-8.086, -2.001, 7.029], [-10.686, -4.502, 7.029], [-3.754, 6.503, 7.029], [-6.354, 4.002, 7.029], [-8.953, 1.501, 7.029], [-0.289, 5.502, 7.029], [-4.621, 10.004, 7.029], [-7.22, 7.503, 7.029], [-9.819, 5.002, 7.029], [-1.155, 9.004, 7.029]]}}, {"contact_thickness": "2 layers", "contact_strains": [-0.028, -0.028], "area_A2": 195.32, "weight": 0.387, "values": {"electron_barrier_eV": 0.588, "hole_barrier_eV": 0.548, "work_function_of_slab_underside_eV": 5.419, "vacuum_level_change_on_adding_sheet_eV": -0.061, "rigid_work_of_separation_J_per_m2": 0.257, "spacing_between_outer_planes_A": 3.4}, "largest_force_eV_per_A": 0.021, "structure_from_learned_potential": {"cell_A": [[15.018, 0.0, 0.0], [-7.509, 13.006, 0.0], [0.0, 0.0, 29.951]], "symbols": ["Hf", "Se", "Se", "Hf", "Se", "Se", "Hf", "Se", "Se", "Hf", "Se", "Se", "Hf", "Se", "Se", "Hf", "Se", "Se", "Hf", "Se", "Se", "Hf", "Se", "Se", "Hf", "Se", "Se", "Hf", "Se", "Se", "Hf", "Se", "Se", "Hf", "Se", "Se", "Hf", "Se", "Se", "Hf", "Se", "Se", "Hf", "Se", "Se", "Hf", "Se", "Se", "Se", "Se", "Se", "Se", "Se", "Se", "Se", "Se", "Se", "Se", "Se", "Se", "Se", "Se", "Se", "Se", "Se", "Se", "Se", "Ti", "Ti", "Ti", "Ti", "Ti", "Ti", "Ti", "Ti", "Ti", "Ti", "Ti", "Ti", "Ti", "Ti", "Ti", "Ti", "Ti", "Ti", "Ti", "Se", "Se", "Se", "Se", "Se", "Se", "Se", "Se", "Se", "Se", "Se", "Se", "Se", "Se", "Se", "Se", "Se", "Se", "Se", "Se", "Se", "Se", "Se", "Se", "Se", "Se", "Se", "Se", "Se", "Se", "Se", "Se", "Se", "Se", "Se", "Se", "Se", "Se", "Ti", "Ti", "Ti", "Ti", "Ti", "Ti", "Ti", "Ti", "Ti", "Ti", "Ti", "Ti", "Ti", "Ti", "Ti", "Ti", "Ti", "Ti", "Ti", "Se", "Se", "Se", "Se", "Se", "Se", "Se", "Se", "Se", "Se", "Se", "Se", "Se", "Se", "Se", "Se", "Se", "Se", "Se"], "positions_A": [[12.24, 0.102, 21.394], [12.24, 2.27, 22.947], [14.118, 1.187, 19.834], [10.361, 3.346, 21.392], [10.364, 5.515, 22.951], [12.25, 4.434, 19.849], [8.484, 6.596, 21.402], [8.49, 8.772, 22.951], [10.361, 7.678, 19.851], [6.614, 9.848, 21.4], [6.61, 12.025, 22.946], [8.489, 10.938, 19.836], [15.992, 0.094, 21.394], [15.998, 2.267, 22.948], [17.875, 1.174, 19.844], [14.122, 3.346, 21.399], [14.125, 5.52, 22.949], [15.996, 4.431, 19.833], [12.241, 6.598, 21.404], [12.241, 8.774, 22.95], [14.114, 7.69, 19.847], [10.363, 9.851, 21.395], [10.365, 12.022, 22.946], [12.243, 10.935, 19.834], [19.751, 0.092, 21.394], [19.751, 2.268, 22.943], [21.632, 1.187, 19.843], [17.87, 3.346, 21.392], [17.873, 5.52, 22.944], [19.746, 4.436, 19.844], [15.997, 6.597, 21.391], [15.996, 8.769, 22.945], [17.877, 7.681, 19.831], [14.117, 9.852, 21.396], [14.122, 12.024, 22.945], [15.994, 10.93, 19.83], [23.506, 0.094, 21.389], [23.506, 2.266, 22.943], [25.381, 1.184, 19.83], [21.627, 3.349, 21.394], [21.625, 5.519, 22.949], [23.505, 4.437, 19.835], [19.75, 6.601, 21.394], [19.749, 8.77, 22.945], [21.636, 7.686, 19.837], [17.867, 9.846, 21.392], [17.871, 12.023, 22.942], [19.753, 10.936, 19.859], [-4.35, 11.635, 16.417], [-3.946, 8.212, 16.397], [-1.183, 10.262, 16.415], [1.586, 12.319, 16.407], [-0.792, 6.836, 16.396], [1.974, 8.902, 16.407], [4.743, 10.948, 16.372], [-0.398, 3.418, 16.415], [2.375, 5.474, 16.416], [5.135, 7.528, 16.408], [7.9, 9.574, 16.408], [-0.0, -0.007, 16.408], [2.766, 2.057, 16.401], [5.539, 4.1, 16.4], [8.301, 6.16, 16.416], [5.923, 0.676, 16.4], [8.696, 2.73, 16.415], [11.457, 4.791, 16.396], [11.863, 1.363, 16.407], [-3.144, 10.027, 14.849], [-2.752, 6.599, 14.833], [0.016, 8.652, 14.847], [2.775, 10.707, 14.83], [0.415, 5.226, 14.849], [3.175, 7.284, 14.85], [5.945, 9.332, 14.833], [0.804, 1.809, 14.852], [3.575, 3.867, 14.843], [6.342, 5.916, 14.852], [9.106, 7.968, 14.848], [-6.307, 11.387, 14.852], [3.961, 0.438, 14.844], [6.738, 2.487, 14.844], [9.494, 4.542, 14.848], [-0.379, 12.073, 14.852], [9.9, 1.123, 14.85], [12.662, 3.177, 14.846], [5.554, 12.764, 14.832], [-2.371, 11.86, 13.283], [-1.975, 8.441, 13.279], [0.785, 10.492, 13.276], [3.556, 12.548, 13.275], [1.186, 7.067, 13.284], [3.951, 9.117, 13.275], [6.725, 11.174, 13.276], [1.581, 3.646, 13.282], [4.349, 5.701, 13.284], [7.117, 7.747, 13.277], [-5.136, 9.807, 13.285], [1.974, 0.223, 13.284], [4.743, 2.276, 13.283], [7.509, 4.33, 13.282], [10.272, 6.383, 13.279], [7.906, 0.905, 13.284], [10.67, 2.961, 13.284], [-1.577, 5.011, 13.279], [13.837, 1.596, 13.276], [-4.347, 11.637, 10.124], [-3.952, 8.214, 10.124], [-1.186, 10.268, 10.124], [1.581, 12.321, 10.124], [-0.79, 6.845, 10.124], [1.976, 8.899, 10.124], [4.742, 10.952, 10.124], [-0.395, 3.423, 10.124], [2.371, 5.476, 10.124], [5.138, 7.53, 10.124], [7.904, 9.583, 10.124], [0.0, 0.0, 10.124], [2.766, 2.054, 10.124], [5.533, 4.107, 10.124], [8.299, 6.161, 10.124], [5.928, 0.684, 10.124], [8.695, 2.738, 10.124], [11.461, 4.792, 10.124], [11.856, 1.369, 10.124], [-3.162, 10.04, 8.56], [-2.766, 6.617, 8.56], [0.0, 8.671, 8.56], [2.766, 10.724, 8.56], [0.395, 5.248, 8.56], [3.162, 7.302, 8.56], [5.928, 9.355, 8.56], [0.79, 1.825, 8.56], [3.557, 3.879, 8.56], [6.323, 5.932, 8.56], [9.09, 7.986, 8.56], [-6.323, 11.409, 8.56], [3.952, 0.456, 8.56], [6.718, 2.51, 8.56], [9.485, 4.564, 8.56], [-0.395, 12.093, 8.56], [9.88, 1.141, 8.56], [12.647, 3.194, 8.56], [5.533, 12.778, 8.56], [-2.371, 11.865, 7.0], [-1.976, 8.442, 7.0], [0.79, 10.496, 7.0], [3.557, 12.55, 7.0], [1.186, 7.073, 7.0], [3.952, 9.127, 7.0], [6.718, 11.18, 7.0], [1.581, 3.651, 7.0], [4.347, 5.704, 7.0], [7.114, 7.758, 7.0], [-5.138, 9.811, 7.0], [1.976, 0.228, 7.0], [4.742, 2.282, 7.0], [7.509, 4.335, 7.0], [10.275, 6.389, 7.0], [7.904, 0.913, 7.0], [10.671, 2.966, 7.0], [-1.581, 5.02, 7.0], [13.832, 1.597, 7.0]]}, "structure_after_dft": {"cell_A": [[15.018, 0.0, 0.0], [-7.509, 13.006, 0.0], [0.0, 0.0, 29.951]], "symbols": ["Hf", "Se", "Se", "Hf", "Se", "Se", "Hf", "Se", "Se", "Hf", "Se", "Se", "Hf", "Se", "Se", "Hf", "Se", "Se", "Hf", "Se", "Se", "Hf", "Se", "Se", "Hf", "Se", "Se", "Hf", "Se", "Se", "Hf", "Se", "Se", "Hf", "Se", "Se", "Hf", "Se", "Se", "Hf", "Se", "Se", "Hf", "Se", "Se", "Hf", "Se", "Se", "Se", "Se", "Se", "Se", "Se", "Se", "Se", "Se", "Se", "Se", "Se", "Se", "Se", "Se", "Se", "Se", "Se", "Se", "Se", "Ti", "Ti", "Ti", "Ti", "Ti", "Ti", "Ti", "Ti", "Ti", "Ti", "Ti", "Ti", "Ti", "Ti", "Ti", "Ti", "Ti", "Ti", "Ti", "Se", "Se", "Se", "Se", "Se", "Se", "Se", "Se", "Se", "Se", "Se", "Se", "Se", "Se", "Se", "Se", "Se", "Se", "Se", "Se", "Se", "Se", "Se", "Se", "Se", "Se", "Se", "Se", "Se", "Se", "Se", "Se", "Se", "Se", "Se", "Se", "Se", "Se", "Ti", "Ti", "Ti", "Ti", "Ti", "Ti", "Ti", "Ti", "Ti", "Ti", "Ti", "Ti", "Ti", "Ti", "Ti", "Ti", "Ti", "Ti", "Ti", "Se", "Se", "Se", "Se", "Se", "Se", "Se", "Se", "Se", "Se", "Se", "Se", "Se", "Se", "Se", "Se", "Se", "Se", "Se"], "positions_A": [[12.243, 0.104, 21.346], [12.24, 2.268, 22.902], [14.118, 1.188, 19.785], [10.365, 3.349, 21.337], [10.367, 5.514, 22.902], [12.253, 4.433, 19.795], [8.488, 6.6, 21.352], [8.492, 8.773, 22.903], [10.361, 7.678, 19.795], [6.616, 9.852, 21.347], [6.613, 12.024, 22.902], [8.489, 10.942, 19.782], [15.996, 0.098, 21.346], [16.0, 2.266, 22.904], [17.876, 1.175, 19.793], [14.124, 3.35, 21.351], [14.125, 5.521, 22.901], [15.998, 4.432, 19.782], [12.244, 6.602, 21.348], [12.24, 8.772, 22.902], [14.118, 7.694, 19.795], [10.366, 9.855, 21.338], [10.367, 12.019, 22.9], [12.246, 10.938, 19.782], [19.753, 0.097, 21.344], [19.752, 2.267, 22.898], [21.636, 1.187, 19.794], [17.874, 3.351, 21.344], [17.873, 5.52, 22.9], [19.746, 4.438, 19.793], [16.0, 6.601, 21.337], [15.999, 8.767, 22.902], [17.88, 7.684, 19.782], [14.12, 9.855, 21.351], [14.121, 12.023, 22.903], [15.996, 10.931, 19.785], [23.509, 0.097, 21.345], [23.51, 2.268, 22.9], [25.381, 1.181, 19.782], [21.631, 3.352, 21.344], [21.628, 5.518, 22.904], [23.506, 4.436, 19.783], [19.753, 6.604, 21.346], [19.753, 8.768, 22.902], [21.637, 7.687, 19.786], [17.872, 9.85, 21.346], [17.874, 12.022, 22.901], [19.753, 10.937, 19.807], [-4.346, 11.637, 16.398], [-3.939, 8.215, 16.38], [-1.178, 10.262, 16.398], [1.588, 12.322, 16.394], [-0.788, 6.832, 16.379], [1.976, 8.901, 16.394], [4.747, 10.949, 16.364], [-0.395, 3.418, 16.398], [2.38, 5.474, 16.398], [5.136, 7.527, 16.394], [7.906, 9.573, 16.394], [0.006, -0.008, 16.394], [2.771, 2.06, 16.38], [5.545, 4.098, 16.379], [8.304, 6.161, 16.398], [5.924, 0.677, 16.379], [8.697, 2.73, 16.397], [11.457, 4.794, 16.378], [11.867, 1.367, 16.394], [-3.16, 10.04, 14.828], [-2.767, 6.612, 14.813], [-0.0, 8.664, 14.828], [2.763, 10.72, 14.82], [0.399, 5.238, 14.827], [3.159, 7.298, 14.83], [5.929, 9.345, 14.819], [0.789, 1.82, 14.832], [3.56, 3.878, 14.82], [6.325, 5.928, 14.831], [9.092, 7.98, 14.828], [-6.324, 11.399, 14.83], [3.946, 0.451, 14.82], [6.721, 2.499, 14.819], [9.48, 4.556, 14.827], [-0.394, 12.086, 14.831], [9.883, 1.136, 14.829], [12.646, 3.19, 14.827], [5.536, 12.774, 14.82], [-2.366, 11.862, 13.266], [-1.97, 8.444, 13.264], [0.792, 10.493, 13.265], [3.561, 12.55, 13.264], [1.19, 7.069, 13.269], [3.953, 9.122, 13.264], [6.726, 11.176, 13.264], [1.585, 3.647, 13.266], [4.353, 5.707, 13.267], [7.12, 7.752, 13.265], [-5.132, 9.81, 13.269], [1.975, 0.224, 13.267], [4.747, 2.279, 13.262], [7.512, 4.334, 13.265], [10.275, 6.386, 13.263], [7.912, 0.906, 13.267], [10.674, 2.964, 13.268], [-1.574, 5.014, 13.263], [13.838, 1.597, 13.265], [-4.347, 11.637, 10.181], [-3.952, 8.214, 10.181], [-1.186, 10.268, 10.181], [1.581, 12.321, 10.181], [-0.79, 6.845, 10.181], [1.976, 8.899, 10.181], [4.742, 10.952, 10.181], [-0.395, 3.423, 10.181], [2.371, 5.476, 10.181], [5.138, 7.53, 10.181], [7.904, 9.583, 10.181], [0.0, 0.0, 10.181], [2.766, 2.054, 10.181], [5.533, 4.107, 10.181], [8.299, 6.161, 10.181], [5.928, 0.684, 10.181], [8.695, 2.738, 10.181], [11.461, 4.792, 10.181], [11.856, 1.369, 10.181], [-3.162, 10.04, 8.623], [-2.766, 6.617, 8.623], [0.0, 8.671, 8.623], [2.766, 10.724, 8.623], [0.395, 5.248, 8.623], [3.162, 7.302, 8.623], [5.928, 9.355, 8.623], [0.79, 1.825, 8.623], [3.557, 3.879, 8.623], [6.323, 5.932, 8.623], [9.09, 7.986, 8.623], [-6.323, 11.409, 8.623], [3.952, 0.456, 8.623], [6.718, 2.51, 8.623], [9.485, 4.564, 8.623], [-0.395, 12.093, 8.623], [9.88, 1.141, 8.623], [12.647, 3.194, 8.623], [5.533, 12.778, 8.623], [-2.371, 11.865, 7.057], [-1.976, 8.442, 7.057], [0.79, 10.496, 7.057], [3.557, 12.55, 7.057], [1.186, 7.073, 7.057], [3.952, 9.127, 7.057], [6.718, 11.18, 7.057], [1.581, 3.651, 7.057], [4.347, 5.704, 7.057], [7.114, 7.758, 7.057], [-5.138, 9.811, 7.057], [1.976, 0.228, 7.057], [4.742, 2.282, 7.057], [7.509, 4.335, 7.057], [10.275, 6.389, 7.057], [7.904, 0.913, 7.057], [10.671, 2.966, 7.057], [-1.581, 5.02, 7.057], [13.832, 1.597, 7.057]]}}], "run_times": ["starting structure from the learned potential PET-MAD, 2 runs (114 to 162 atoms): 33 to 47 s each on 16 vCPUs (AMD EPYC).", "r²SCAN+rVV10 relaxation in our DFT code, 2 runs (114 to 162 atoms): 1,395 to 2,036 s each on 60 vCPUs (AMD EPYC, Intel Xeon).", "r²SCAN+rVV10 single point in our DFT code, 2 runs (114 to 162 atoms): 211 to 286 s each on 60 vCPUs (AMD EPYC, Intel Xeon).", "r²SCAN+rVV10 single points on the whole and its two parts in our DFT code, 2 runs (114 to 162 atoms): 262 to 736 s each on 60 vCPUs (AMD EPYC)."]}